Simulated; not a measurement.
{"formula": "FeSi4P4", "space_group": "P1", "property": "point defect", "of": {"defect": "As on P's site", "site": ["P", "1a", 0.6341, 0.3998, 0.1177]}, "method": {"name": "HSE06 supercell at one k-point, with the atoms held where r²SCAN left them after a search in PBEsol, and corrected for its size", "program": "VASP 6.6.1, with our DFT code for the band gap and the permittivities, and pydefect 0.10.1 for the correction"}, "notes": ["VASP then ran HSE06 on one of the defect's structures and on the perfect cell, with the atoms held. Those are the states that were stable in r²SCAN or might become so, and the hybrid hasn't tested any other charge. The valence-band top is the perfect cell's highest level, moved by r²SCAN's step from its k-point to the true top, and the gap of 1.9 eV is HSE06's by our DFT code.", "An electron that might trap itself beside it wasn't sought. Only the nearest neighbours are listed, so longer bonds may be left out.", "HSE06 may make the gap of a non-magnetic compound of Fe far too wide, as it does pyrite's by over 1 eV, so levels may lie nearer one edge or both than is given.", "The remaining notes are on the crystal's structure and ground state.", "The gap in r²SCAN is typically 20 to 30% too narrow, by our tests."], "structure": {"cell": {"a": 4.873, "b": 5.545, "c": 6.06, "alpha": 85.34, "beta": 68.37, "gamma": 70.39}, "sites": [["Fe", "1a", 0, 0, 0], ["Si", "1a", 0.2385, 0.3382, 0.431], ["Si", "1a", 0.3458, 0.5999, 0.8853], ["Si", "1a", 0.681, 0.7771, 0.2165], ["Si", "1a", 0.8473, 0.9715, 0.6973], ["P", "1a", 0.1568, 0.0112, 0.3092], ["P", "1a", 0.3296, 0.2194, 0.7686], ["P", "1a", 0.6341, 0.3998, 0.1177], ["P", "1a", 0.7637, 0.6423, 0.5646]], "relaxed_in": "r²SCAN", "starting_structure": "a calculated one from the Materials Project"}, "values": {"host_band_gap_eV": 1.87, "stable_charges": [0], "transition_levels": []}, "ground_state": {"method": "r²SCAN", "program": "our DFT code", "energy_above_hull_meV_per_atom": 0, "magnetic_order": "none"}, "notes_on_the_results": {"notes": ["Charges from +2 to −2 were calculated, in a supercell of 63 atoms whose images lie 9.5 Å apart. There, at one mean-value k-point, away from Γ, VASP relaxed 17 defect structures with PBEsol, and then, with r²SCAN, the best at each charge that the defect held. A relaxation stops, often at its first step in the second functional, once it is predicted to gain under 4 meV more in the first or 8 meV in the second, and that gain is counted. One that runs out of steps may have up to 50 meV left. The size correction (after Kumagai and Oba) uses a static permittivity of 16.7 to 20.0 by axis. Of three sites it is on the one that is lowest at a charge of 0, by 0.09 and 0.12 eV in PBEsol. Its other charges were started only there, and on another site its levels may differ. Of the four sites that P has, only three were calculated.", "The defect is neutral at every Fermi level, with no level found in the gap. No positive state was found to be stable in the gap. No negative state was found to be stable in the gap.", "Counting from the valence-band top, the study from r²SCAN's energies, in the same gap, has no level in the gap.", "At a charge of 0, it has 3 Si at 2.34 to 2.40 Å and 1 Fe at 2.38 Å, where P had 3 Si at 2.25 to 2.33 Å and 1 Fe at 2.30 Å."], "on_the_method": {"known_error": "This sort of defect wasn't checked systematically, but donors' levels deeper than 0.1 eV were 0.3 eV from measured ones on average, and anion vacancies' 0.5 eV."}}, "run_times": {"this_property": ["Our DFT code, r²SCAN single point (9 atoms, 75 k-points): 10 s on 4 vCPUs (Intel Xeon 6975P-C).", "Our DFT code, HSE06 single point with band energies (9 atoms, 120 k-points, bands at 8 k-points): 3.6 min on 16 vCPUs (AMD EPYC).", "Our DFT code, r²SCAN single point with band energies (9 atoms, 150 k-points, bands at 4 k-points): 14 s on 4 vCPUs (Intel Xeon 6975P-C).", "Our DFT code, r²SCAN DFPT Γ-point phonons, permittivity and Born charges with their ground state (9 atoms, 120 k-points, further k-points of its own for the field's response): 60 s on 16 vCPUs (AMD EPYC).", "pydefect, finite-size charge corrections, 12 runs: 1 to 3 s each on 4 vCPUs, summing to 20 s.", "Its runs, timed or not, include those on the perfect crystal, and the semilocal search for the defect's structures."]}}